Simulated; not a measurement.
{"step": "RhCl(CO)2* → RhCl(CO)* + CO*", "covered_by": "Cl*, 6 in the cell, or 5.9 a nm²", "face": "RhAl(110)", "about": "Part of a network of reactions for the thermal atomic layer deposition of RhAl on itself. The slab was cut from the crystal at rev-vdW-DF2's lattice (a = 2.990 Å), and is 6.4 Å thick, with its lowest 50% of atoms held and Al and Rh outermost. In rev-vdW-DF2 it had the lowest surface energy of 8 endings of 5 low-index faces that aren't polar, each in its smallest cell, at chemical potentials midway between those of the film's equilibria with its two neighbouring solids. In rev-vdW-DF2's tests of this slab with Cl, CO and an adatom, a finer k-mesh than the energies' moved an energy of adsorption by up to 0.04 eV (2.3%), a wider cell (where the site was the same) by 0.009 eV (0.5%), and more held layers by 0.06 eV (3.7%), where the percentages are of those energies' mean size.", "method": "Plane-wave PAW DFT in our DFT code. rev-vdW-DF2 made the structures and vibrations, from starts that learned potentials proposed, and r²SCAN+rVV10, optB88-vdW and RPBE are single points on those structures. optB88-vdW is close kin to rev-vdW-DF2, so their agreement shows little. RPBE has no dispersion, so it binds large fragments too weakly, to the slab and to each other. A star marks what is adsorbed. Energies are electronic, with no zero-point energy unless they say so. PET-MAD ran with D3 dispersion. The slab is Al32Rh32, with its lowest 32 atoms held, in a cell of 1.01 nm² by 25 Å, with a dipole correction. Its k-mesh is 2×2 shifted for structures and 3×3 for energies, which are extrapolated from a Gaussian smearing of 0.2 eV. Each energy had a search for lower electronic states. rev-vdW-DF2's also tested for a magnet, and the other methods have spin only where it found one. In a bond or a structure the slab's atoms are marked (s) and the layer's (l), and z is from the slab's highest atom under the layer alone. Atoms count as bonded within 1.22 times the sum of their covalent radii plus 0.1 Å, and hollows of different stacking aren't told apart. Wavenumbers are with the slab held still, so by the reduced mass the stretch of a bond to one of its atoms is too low, by up to about half where that atom is much the lighter. The layer is held still too, so the stretch of a heavy atom's bond to one of its light atoms can be several times too low. The layer's copies are spectators, and whatever the equation names is added to them. Every structure has that same count, which stay whole on the slab but are arranged anew, and its energy is taken against the layer alone, as its own search arranged it, which needn't be the lowest way. What is added can squeeze the spectators into the rest of a small cell, which can cost more than on a wide face at this coverage. Only a metal atom that is added, bare or in a complex, may bond to spectators, and not if one of its ligands is their like. Any other bond to one counts as another species, and so as another step. Whether such a layer would form, or last at a process's temperature, isn't tested here. Each reactant and product is at its lowest found, in a cell of its own with the whole layer. But RhCl(CO)2* was sought by landing the free molecule, so a lower form may lie behind a barrier. A path may pass through such a form, and the values still count from the given one.", "the_layer_alone_in_rev-vdW-DF2": {"copies_by_their_bonds": {"Cl to 1 Al and 1 Rh": 4, "Cl to 1 Al and 2 Rh": 2}}, "search": "The learned potential PET-MAD began 18 scans and 40 guesses with the bonds half made, tried tops in 96 further arrangements of the spectators, and refined the lowest. DFT tried 3 of its lowest paths, and a lower one may exist. Moves between sites, of the spectators too, are taken to be faster than the step.", "known_errors": ["Against 15 barriers of small molecules on Ru, Rh, Ir and NiAl, derived from measurements (three are those of functionals that match molecular beams, one of them RPBE), the mean absolute error was 0.41 eV (46% of the mean size) in rev-vdW-DF2, 0.50 (55%) in r²SCAN+rVV10, 0.35 (39%) in optB88-vdW and 0.16 (18%) in RPBE. On average rev-vdW-DF2 put the 7 from the gas 0.56 eV (77%) too low, the 5 splittings on the surface 0.29 eV (31%) too low and the 3 recombinations 0.28 eV (22%) too high. In rev-vdW-DF2, 29 differences between them of over 0.2 eV (0.87 on average) were 58% off, and 86% had the right sign. So rev-vdW-DF2 missed our pass mark (0.2 eV and 25%, with differences under 50% off and 85% right in sign). RPBE met it. Trends between faces are barely tested. No measured case had a halogen, a precursor or a large ligand, or was on Mo or a silicide.", "In all 26 whole reactions that were checked against tabulated enthalpies (of metal halides, carbonyls and RuO₄), all four methods put the way from the gaseous precursor to the film too far uphill, by a mean 1.6 to 1.9 eV a molecule (47% to 57% of the mean size). Their spread doesn't show this error, and how it's shared among the steps is unknown.", "That check is of clean faces. Among spectators only two values were checked, water's binding among O on Ru and CO's barrier to burning among O on Rh (with 0.44 of a layer, against the measured 0.5), and the mean absolute error was 0.18 eV (20% of the mean size) in rev-vdW-DF2, 0.33 (37%) in r²SCAN+rVV10, 0.18 (21%) in optB88-vdW and 0.27 (30%) in RPBE. These are too few for a pass.", "A lower arrangement may exist. A fragment that is no step's reactant has seldom had such a start.", "Of 161 random states and tops on covered faces, a search twice as long from another seed found one lower by over 0.1 eV for 29 (18%), by 1.12 eV at most, and only a higher one for 25. It found one for 1 of the 2 that had none.", "In 14 random cases with no spin in the narrower cells, VASP's r²SCAN+rVV10 gave the saddles' heights over their two ends within 0.008 eV of this program's on average (1.0% of their mean size), and 0.04 eV at worst."], "outcome": "The top is a saddle that was converged on DFT's forces, with a negative curvature along its mode. DFT relaxations from its two sides gave the structures before and after it. Those could stop at 0.05 eV/Å, so either may be a shelf and no true minimum.", "top_above_the_reactants_eV": {"covered": {"rev-vdW-DF2": 0.69, "r²SCAN+rVV10": 0.65, "optB88-vdW": 0.7, "RPBE": 0.65, "range": "0.05 eV, 7% of their mean size (0.05 eV without RPBE)"}, "clean": {"rev-vdW-DF2": 0.19, "r²SCAN+rVV10": 0.21, "optB88-vdW": 0.18, "RPBE": 0.19}}, "top_above_the_free_molecule_eV": {"covered": {"rev-vdW-DF2": -1.42, "r²SCAN+rVV10": -1.62, "optB88-vdW": -1.48, "RPBE": 0.44, "range": "2.06 eV, 166% of their mean size (0.20 eV without RPBE)", "signs": "differ, but only by RPBE's"}, "clean": {"rev-vdW-DF2": -3.15, "r²SCAN+rVV10": -3.49, "optB88-vdW": -3.11, "RPBE": -1.68}}, "rise_of_the_top_from_the_clean_face_eV": {"rev-vdW-DF2": 1.73, "r²SCAN+rVV10": 1.87, "optB88-vdW": 1.63, "RPBE": 2.11, "range": "0.48 eV, 26% of their mean size (0.24 eV without RPBE)", "signs": "agree"}, "entrance": "PET-MAD pressed the molecule through the layer onto the slab and lifted it off in several ways, and DFT relaxed only the highest point of the lowest one or two, with the height of its centre held and springs that keep its bonds from stretching far, which can raise it. A point whose layer then moved by over 0.8 Å is passed over, so the easiest way in may be lower. It lay 2.0 Å from the slab, and at 0.03 eV against the free molecule in rev-vdW-DF2. So no clear barrier over the gas was seen, but the potential may hide one further in. In rev-vdW-DF2 it takes 1.9 eV/Å to hold it there, so it's on a steep slope, and the top lies elsewhere. The layer moved by up to 0.4 Å in that relaxation, so a point further in may lie higher.", "rates": {"about": "By transition-state theory, at kT/h over the highest in free energy of the top and the two sides, with no tunnelling, diffusion or count of equivalent paths. Where two fragments meet, a constant is per site, and is to be multiplied by both coverages. The adsorbate's atoms vibrate harmonically on a rigid slab, with imaginary modes and those under 50 cm⁻¹ raised to that, which understates the entropy of what is loosely bound. They leave out the layer's own vibrations and the entropy of its arrangements. The products apart have no energy here, so no rise to them is counted.", "°C": [200, 300, 400], "forward": {"rev-vdW-DF2_zero_point_change_to_the_top_eV": 0.01, "rev-vdW-DF2_prefactor_over_the_top_at_300_°C_per_s": "1.3e+12", "log10_rate_constant_per_s": {"rev-vdW-DF2": [4.7, 6.0, 6.9], "r²SCAN+rVV10": [5.1, 6.3, 7.2], "optB88-vdW": [4.5, 5.8, 6.7], "RPBE": [5.1, 6.3, 7.2], "range": [0.6, 0.5, 0.5], "range_without_RPBE": [0.6, 0.5, 0.5]}}, "from_the_gas": {"about": "Of an ideal gas that is trapped at every collision, and then either leaves or takes this step, on 15 sites a nm². It assumes a free way to where the path begins, which may be a ready hole in the layer, so the real chance may be orders of magnitude lower.", "collisions_per_site_and_s_at_10_Pa": [5800.0, 5300.0, 4900.0], "log10_chance_per_collision_if_the_way_in_is_free": {"rev-vdW-DF2": [0.0, 0.0, 0.0], "r²SCAN+rVV10": [0.0, 0.0, 0.0], "optB88-vdW": [0.0, 0.0, 0.0], "RPBE": [-11.2, -10.2, -9.5], "range": [11.2, 10.2, 9.5], "range_without_RPBE": [0.0, 0.0, 0.0]}}}, "in_rev-vdW-DF2": {"apart": {"RhCl(CO)2*": "Rh to 2 Al and 2 Rh; C to 1 Rh; Cl to 1 Al and 1 Rh"}, "along_the_path": {"before": {"eV_against_the_top_on_the_structures_mesh": -0.58, "parting_Rh1–C2_Å": 2.02, "bonded": "Rh to 2 Al and 2 Rh; C to 1 Rh (×2)"}, "top": {"eV_against_the_top_on_the_structures_mesh": 0.0, "parting_Rh1–C2_Å": 3.23, "bonded": "Rh to 2 Al and 1 Rh; C to 1 Rh (×2)"}, "after": {"eV_against_the_top_on_the_structures_mesh": -0.18, "parting_Rh1–C2_Å": 3.63, "bonded": "Rh to 1 Al and 2 Rh; C to 1 Rh (×2)"}}, "at_the_top": {"bonds_to_the_slab_Å": {"Rh1–Al(s)": [2.33, 2.93], "Rh1–Rh(s)": [2.72], "C2–Rh(s)": [1.9], "C4–Rh(s)": [2.08]}, "own_bonds_Å": {"C2–O3": 1.15, "Rh1–C4": 1.9, "C4–O5": 1.18, "Rh1–Cl6": 2.25}, "bader_charge_e": -1.08, "bader_charges_e": {"Rh1": -0.22, "C2": 0.95, "O3": -1.08, "C4": 0.8, "O5": -1.07, "Cl6": -0.45}, "work_function_eV": {"the_layer_alone": 5.65, "with_it": 6.25}, "wavenumbers_cm-1": "20i 62 69 83 86 102 123 170 224 352 375 382 391 401 421 552 1805 2018", "to_the_nearest_spectators_Å": ["O5–Cl(l) 3.02", "O5–Cl(l) 3.28", "C2–Cl(l) 3.32"], "structure_Å": "Rh1 0.00 0.00 1.86; C2 3.14 -0.72 1.76; O3 3.38 -0.60 2.88; C4 -0.88 1.68 1.87; O5 -1.25 2.38 2.74; Cl6 0.16 -1.73 3.30; Al(s) 1.84 1.46 0.12; Al(s) 0.26 -0.98 -0.24; Rh(s) -0.73 1.61 -0.20; Rh(s) 2.89 -0.85 -0.12; Cl(l) -2.08 5.13 1.80; Cl(l) -4.37 2.12 1.76; Cl(l) 4.64 -3.68 1.86"}}, "doubts": ["Some of these results are doubtful; see the notes after them."], "notes_on_the_results": {"doubts": ["In rev-vdW-DF2 2 of 6 starts of RhCl(CO)2* didn't stay as they were. The lowest of those became Rh(CO)2* + Cl*, 0.01 eV above the given state, which may be short-lived.", "In rev-vdW-DF2 2 of 5 starts of RhCl(CO)2* on the clean face didn't stay as they were. The lowest of those became Rh(CO)2* + Cl*, 0.73 eV below the given state, which may be short-lived.", "On PET-MAD 31 of 112 starts of RhCl(CO)2* on the clean face broke up, so it may split as it lands. Its state is only the lowest that stayed whole."]}, "run_times": ["a search for a fragment's layers with the learned potential PET-MAD (80 atoms): 2,173 s on 16 vCPUs (AMD EPYC).", "anneals by molecular dynamics, and relaxations with a learned potential, and not DFT (70 atoms): 98 s on one shared H100.", "relaxations with a learned potential, and not DFT (70 atoms): 1 s on one shared H100.", "rev-vdW-DF2 relaxation of a slab in our DFT code, 5 runs (70 atoms): 57 to 145 s each on 16 vCPUs (AMD EPYC, Intel Xeon).", "rev-vdW-DF2 single point on a slab in our DFT code, with a search for lower electronic states, 4 runs (70 to 76 atoms): 27 to 243 s each on 16 vCPUs (AMD EPYC, Intel Xeon).", "a search for a fragment's poses with the learned potential PET-MAD (70 atoms): 886 s on 16 vCPUs (AMD EPYC).", "a search for a step's saddles with the learned potential PET-MAD, 2 runs (70 to 76 atoms): 1,008 to 1,572 s each on 16 vCPUs (AMD EPYC, Intel Xeon).", "a search for a fragment's poses among spectators with the learned potential PET-MAD (76 atoms): 600 s on 16 vCPUs (Intel Xeon).", "rev-vdW-DF2 search for a saddle and its ends in our DFT code, with the learned potential PET-MAD choosing the steps (76 atoms): 1,090 s on 16 vCPUs (Intel Xeon).", "r²SCAN+rVV10 single point on a slab in our DFT code, with a search for lower electronic states, 2 runs (70 to 76 atoms): 121 to 138 s each on 16 vCPUs (AMD EPYC, Intel Xeon).", "optB88-vdW single point on a slab in our DFT code, with a search for lower electronic states, 2 runs (70 to 76 atoms): 39 to 102 s each on 16 vCPUs (Intel Xeon).", "RPBE single point on a slab in our DFT code, with a search for lower electronic states, 2 runs (70 to 76 atoms): 33 to 68 s each on 16 vCPUs (AMD EPYC, Intel Xeon).", "rev-vdW-DF2 force constants of an adsorbate by finite differences in our DFT code (76 atoms): 762 s on 16 vCPUs (Intel Xeon)."]}